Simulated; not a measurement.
{"formula": "CeMgPN", "space_group": "R-3m", "property": "spin–orbit splittings at the band edges", "method": {"name": "r²SCAN with spin–orbit coupling", "program": "dft", "known_error": "In our tests on 11 semiconductors with no atom heavier than tellurium, r²SCAN's split-off energies were typically 5% under the measured ones (in Carrier and Wei, arXiv:cond-mat/0403409), while its gaps are usually too narrow, and its spin splittings have had only one test against measurement (Sakano et al., arXiv:1205.3005)."}, "notes": ["The bands, and so the gap, were made self-consistent with spin–orbit coupling, with no atom moved.", "The crystal has an inversion, which with time reversal keeps every level twofold, so no band's spins are split.", "Coordinates of k are in the reciprocal axes of the conventional cell."], "structure": {"cell": {"a": 4.078, "c": 30.795}, "sites": [["Ce", "6c", 0, 0, 0.1224], ["Mg", "6c", 0, 0, 0.3021], ["P", "6c", 0, 0, 0.3894], ["N", "6c", 0, 0, 0.1941]], "relaxed_in": "r²SCAN", "starting_structure": "a calculated one, made by putting other elements into a structure from the Materials Project or the Crystallography Open Database and relaxing it with the learned potential PET-OMat"}, "values": {"r²SCAN_gap_without_the_coupling_eV": 1.02, "r²SCAN_gap_with_the_coupling_eV": 0.98, "valence_top_at": "near k = (0.05, 0.01, 0.06)", "conduction_bottom_at": "Γ", "valence_spin_splitting_meV": 0, "valence_spin_splitting_coefficient_α_eV_Å": 0, "conduction_spin_splitting_meV": 0, "conduction_spin_splitting_coefficient_α_eV_Å": 0}, "ground_state": {"method": "r²SCAN", "program": "dft", "energy_above_hull_meV_per_atom": 55, "magnetic_order": "none"}, "notes_on_the_results": {"notes": ["Without the coupling, neither edge is a threefold level that lies clear of the other bands, so no split-off energy is given.", "The remaining notes are on the crystal's structure and ground state.", "At its size, the gap in r²SCAN is typically 20 to 40% too narrow, by our tests, and can be under half the real one."]}, "run_times": {"this_property": ["r²SCAN+SOC single point with band energies (8 atoms, 100 k-points, with a search for the band edges over many further k-points): 10 s on 16 vCPUs (Intel Xeon)."]}}